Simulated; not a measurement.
{"material": "PbSnO₃/BiSc₀.₂₅In₀.₇₅O₃ on PbSnO₃(001)", "family": "junctions of perovskite oxides", "design": {"substrate": "PbSnO3", "face": "001", "first": "PbSnO3", "second": "BiSc0.25In0.75O3"}, "junction": "PbSnO₃/BiSc₀.₂₅In₀.₇₅O₃ on PbSnO₃(001)", "structure": "perovskite", "substrate": "PbSnO₃", "face": "(001)", "method": {"program": "dft", "version": "0.2.0 for most permittivities and relaxations of superlattices", "settings": "PAW at 520 eV. Each layer is relaxed in r²SCAN as a strained bulk crystal. Its band edges are those of a dielectric-dependent hybrid, which is PBE0 with its share of exact exchange set once to the inverse of the layer's electronic permittivity in r²SCAN. r²SCAN adds the shifts from a finer k-mesh and from spin–orbit coupling. The potentials at the atoms of an r²SCAN superlattice line up the two layers, whose middles are held while the interfaces relax, and the barriers are the mean of its two interfaces'."}, "check_against_measurements": {"summary": "The barrier for holes was compared with five measured junctions (Schafranek et al., 2011; Treske et al., 2015; Baniecki et al., 2017; Kim et al., 2019; Hoffmann et al., 2026), which are too few for a verdict. Two of the five are photoemission values that their authors think 0.3 and 0.4 eV too small, and two more junctions were left out since laboratories disagree. Its mean error was 0.58 eV in a value, more than the measured values' mean size of 0.34 eV, and 0.43 eV in a change between two junctions, which beats predicting no change (0.73 eV) only through one of the five. Two barriers calculated as 1.1 eV were measured as 0.16 and 0.30 eV, and one calculated as −0.54 eV as 0.15 eV. HSE06, which hadn't been chosen beforehand, did better on the same five, with 0.37 eV in a value and 0.16 eV in a change. The barrier for electrons did worse than predicting no change, with a mean error of 1.2 eV on six junctions, whose values were derived from valence offsets and gaps, or from tunnelling fits that their authors call underestimates (Kim et al., 2017 and 2019; Cho et al., 2021). Alloys and the gaps are unchecked.", "properties": {"barrier for holes": {"bar": "missed, with too few cases, an error in a change of 0.43 eV, against a bar of 0.35 and 0.73 for predicting no change, and an error in a value of 0.58 eV, against a bar of 0.17", "least_change_taken_as_resolved": "0.75 eV"}}, "failed": {"barrier for electrons": "an error in a change of 0.83 eV, against a bar of 0.13 and 0.27 for predicting no change"}}, "warnings": "An alloy is one small ordered cell, the interfaces are undoped, and the atoms don't vibrate. Whether a layer could be grown, or would relax its strain, separate or take another structure, is untested. Each bulk layer keeps a centre of inversion, so a ferroelectric is calculated unpolarised. The superlattice's free planes can polarise. In five junctions with a titanate, barring their moves in the plane changed the r²SCAN line-up by up to 0.05 eV. Relaxed in the DFT code's r²SCAN, eleven alloys' lattice constants lay from 0.1% below to 0.8% above the interpolated ones, so an alloy's strains can be out by that much. Two B cations in equal amounts are in rock-salt order, whose gap may be far from a random alloy's. The layers share an AO plane at one interface and a BO₂ plane at the other, and the barriers are the mean of the two. Those planes leave no charge even where the cations' valences differ, so any electron gas is left out.", "definitions": "The barrier for electrons is the second layer's conduction edge less the first's, and that for holes is the first's valence edge less the second's. Of the four methods, the last is the result, and the only one that the check against measurements speaks of. The substrate only sets the lattice in the plane. Strain is positive under tension, against a lattice that in an alloy is interpolated linearly between calculated ones.", "barriers_from_the_first_layer_into_the_second_eV": {"r²SCAN": {"electrons": 1.127, "holes": -0.029}, "HSE06": {"electrons": 1.156, "holes": -0.079}, "dielectric-dependent hybrid": {"electrons": 1.155, "holes": -0.086}, "that hybrid with spin–orbit coupling": {"electrons": 0.67, "holes": -0.072}}, "calculated_alignment": "between straddling and staggered, as one barrier is under 0.1 eV", "layers": [{"material": "PbSnO₃", "is_an_ordered_model_of_an_alloy": false, "strains_along_the_cell_vectors_in_the_plane_percent": [0.0, 0.0], "principal_strains_in_the_plane_percent": [0.0, 0.0], "strain_along_the_growth_percent": -0.24, "mean_bonds_A": {"Sn–O": 2.066}, "mean_B_O_B_angles_degrees": {"in the plane": 160.4, "across the plane": 159.3}, "electronic_permittivity_r2scan": 5.58, "share_of_exact_exchange": 0.179, "orbitals_of_the_edges_r2scan": {"valence": {"O 2p": 0.794, "Pb 6s": 0.194, "Pb 6p": 0.005}, "conduction": {"O 2s": 0.125, "O 2p": 0.263, "Sn 5s": 0.56, "Pb 6s": 0.045, "Pb 6p": 0.006}}, "gap_eV": {"r²SCAN": 2.191, "HSE06": 2.878, "dielectric-dependent hybrid": 3.022, "that hybrid with spin–orbit coupling": 3.003}, "structure_before_relaxing_A": {"symbols": ["O", "O", "O", "O", "O", "O", "O", "O", "O", "O", "O", "O", "Sn", "Sn", "Sn", "Sn", "Pb", "Pb", "Pb", "Pb"], "cell": [[5.759, 0.0, 0.0], [0.0, 5.759, 0.0], [0.0, 0.0, 8.144]], "positions": [[1.295775, 1.583725, -0.203611], [4.175275, 1.295775, 0.203611], [1.583725, 4.463225, -0.203611], [4.463225, 4.175275, 0.203611], [0.287934, 0.0, 2.036], [2.591566, 2.8795, 2.036], [1.295775, 1.583725, 4.275611], [4.175275, 1.295775, 3.868389], [1.583725, 4.463225, 4.275611], [4.463225, 4.175275, 3.868389], [-0.287934, 0.0, 6.108], [3.167434, 2.8795, 6.108], [0.0, 0.0, 0.0], [2.8795, 2.8795, 0.0], [0.0, 0.0, 4.072], [2.8795, 2.8795, 4.072], [2.8795, 0.0, 2.036], [0.0, 2.8795, 2.036], [2.8795, 0.0, 6.108], [0.0, 2.8795, 6.108]]}, "structure_after_relaxing_A": {"symbols": ["O", "O", "O", "O", "O", "O", "O", "O", "O", "O", "O", "O", "Sn", "Sn", "Sn", "Sn", "Pb", "Pb", "Pb", "Pb"], "cell": [[5.759, 0.0, 0.0], [0.0, 5.759, 0.0], [0.0, 0.0, 8.124748]], "positions": [[1.300225, 1.57681, 7.831419], [4.179725, 1.30269, 0.293329], [1.579275, 4.45631, 7.831419], [4.458775, 4.18219, 0.293329], [0.369822, 0.029134, 2.031187], [2.509678, 2.908634, 2.031187], [1.300225, 1.57681, 4.355703], [4.179725, 1.30269, 3.769045], [1.579275, 4.45631, 4.355703], [4.458775, 4.18219, 3.769045], [5.389178, -0.029134, 6.093561], [3.249322, 2.850366, 6.093561], [0.0, -0.0, 0.0], [2.8795, 2.8795, 0.0], [0.0, -0.0, 4.062374], [2.8795, 2.8795, 4.062374], [2.92934, -0.06949, 2.031187], [-0.04984, 2.81001, 2.031187], [2.82966, 0.06949, 6.093561], [0.04984, 2.94899, 6.093561]]}}, {"material": "BiSc₀.₂₅In₀.₇₅O₃", "is_an_ordered_model_of_an_alloy": true, "strains_along_the_cell_vectors_in_the_plane_percent": [-0.16, -0.16], "principal_strains_in_the_plane_percent": [-0.16, -0.16], "strain_along_the_growth_percent": 0.02, "mean_bonds_A": {"In–O": 2.178, "Sc–O": 2.128}, "mean_B_O_B_angles_degrees": {"in the plane": 141.0, "across the plane": 139.2}, "electronic_permittivity_r2scan": 5.82, "share_of_exact_exchange": 0.172, "orbitals_of_the_edges_r2scan": {"valence": {"O 2s": 0.006, "O 2p": 0.796, "In 5s": 0.006, "In 5p": 0.006, "Bi 6s": 0.167, "Bi 6p": 0.015}, "conduction": {"O 2s": 0.13, "O 2p": 0.145, "In 5s": 0.073, "In 5p": 0.064, "Sc 3d": 0.009, "Bi 6s": 0.023, "Bi 6p": 0.555}}, "gap_eV": {"r²SCAN": 3.289, "HSE06": 3.955, "dielectric-dependent hybrid": 4.09, "that hybrid with spin–orbit coupling": 3.601}, "structure_before_relaxing_A": {"symbols": ["O", "O", "O", "O", "O", "O", "O", "O", "O", "O", "O", "O", "In", "In", "In", "Sc", "Bi", "Bi", "Bi", "Bi"], "cell": [[5.759, 0.0, 0.0], [0.0, 5.759, 0.0], [0.0, 0.0, 8.164646]], "positions": [[1.295775, 1.583725, -0.204121], [4.175275, 1.295775, 0.204121], [1.583725, 4.463225, -0.204121], [4.463225, 4.175275, 0.204121], [0.287944, 0.0, 2.041162], [2.591556, 2.8795, 2.041162], [1.295775, 1.583725, 4.286444], [4.175275, 1.295775, 3.878202], [1.583725, 4.463225, 4.286444], [4.463225, 4.175275, 3.878202], [-0.287944, 0.0, 6.123485], [3.167444, 2.8795, 6.123485], [0.0, 0.0, 0.0], [2.8795, 2.8795, 0.0], [0.0, 0.0, 4.082323], [2.8795, 2.8795, 4.082323], [2.8795, 0.0, 2.041162], [0.0, 2.8795, 2.041162], [2.8795, 0.0, 6.123485], [0.0, 2.8795, 6.123485]]}, "structure_after_relaxing_A": {"symbols": ["O", "O", "O", "O", "O", "O", "O", "O", "O", "O", "O", "O", "In", "In", "In", "Sc", "Bi", "Bi", "Bi", "Bi"], "cell": [[5.759, 0.0, 0.0], [0.0, 5.759, 0.0], [-0.021782, -0.006931, 8.158417]], "positions": [[1.00109, 1.806773, 7.675069], [3.918928, 1.08004, 0.504187], [1.81829, 4.672029, 7.654231], [4.736128, 3.945296, 0.483348], [0.736737, 0.215548, 2.045797], [2.161153, 3.085653, 2.072808], [1.067093, 1.809564, 4.551335], [3.886309, 1.097672, 3.625054], [1.850909, 4.654398, 4.533363], [4.670125, 3.942505, 3.607082], [5.000481, -0.222479, 6.112621], [3.576065, 2.666417, 6.08561], [0.0, -0.0, 0.0], [2.8795, 2.8795, -0.0], [-0.010891, -0.003465, 4.079209], [2.868609, 2.876035, 4.079209], [2.929937, -0.218508, 2.066663], [-0.043286, 2.666353, 2.049809], [2.807281, 0.211577, 6.091755], [0.021504, 3.085716, 6.108608]]}}], "superlattice": {"thicknesses_A": {"BiSc₀.₂₅In₀.₇₅O₃": 22.4, "PbSnO₃": 26.4}, "atoms_held": [1, 3, 6, 8, 11, 14, 17, 20, 23, 26, 29, 31, 34, 36, 39, 42, 45, 48, 51, 53, 56, 59, 63, 66, 70, 73, 76, 79, 82, 85, 89, 92, 95, 98, 102, 105, 108, 111, 115, 118], "structure_before_relaxing_A": {"symbols": ["O", "O", "O", "O", "O", "O", "O", "O", "O", "O", "O", "O", "O", "O", "O", "O", "O", "O", "O", "O", "O", "O", "O", "O", "O", "O", "O", "O", "O", "O", "O", "O", "O", "In", "In", "In", "In", "In", "In", "In", "In", "Sc", "Sc", "Sc", "Bi", "Bi", "Bi", "Bi", "Bi", "Bi", "Bi", "Bi", "Bi", "Bi", "Bi", "O", "O", "O", "O", "O", "O", "O", "O", "O", "O", "O", "O", "O", "O", "O", "O", "O", "O", "O", "O", "O", "O", "O", "O", "O", "O", "O", "O", "O", "O", "O", "O", "O", "O", "O", "O", "O", "O", "O", "Sn", "Sn", "Sn", "Sn", "Sn", "Sn", "Sn", "Sn", "Sn", "Sn", "Sn", "Sn", "Sn", "Pb", "Pb", "Pb", "Pb", "Pb", "Pb", "Pb", "Pb", "Pb", "Pb", "Pb", "Pb", "Pb"], "cell": [[5.759, 0.0, 0.0], [0.0, 5.759, 0.0], [-0.0599, -0.01906, 48.841078]], "positions": [[0.962972, 1.794644, 48.35773], [1.00109, 1.806773, 7.675069], [0.979308, 1.799842, 15.833486], [3.897146, 1.073109, 8.662604], [3.875364, 1.066178, 16.821021], [1.780172, 4.6599, 48.336892], [1.81829, 4.672029, 7.654231], [1.796508, 4.665098, 15.812648], [4.714346, 3.938365, 8.641765], [4.692564, 3.931434, 16.800182], [0.736737, 0.215548, 2.045797], [0.714955, 0.208617, 10.204214], [0.693173, 0.201686, 18.362631], [2.161153, 3.085653, 2.072808], [2.139371, 3.078722, 10.231225], [2.117589, 3.071791, 18.389642], [1.067093, 1.809564, 4.551335], [1.045311, 1.802633, 12.709752], [1.023529, 1.795702, 20.868169], [3.886309, 1.097672, 3.625054], [3.864527, 1.090741, 11.783471], [3.842745, 1.08381, 19.941888], [1.850909, 4.654398, 4.533363], [1.829127, 4.647467, 12.69178], [1.807345, 4.640536, 20.850197], [4.670125, 3.942505, 3.607082], [4.648343, 3.935574, 11.765499], [4.626561, 3.928643, 19.923916], [5.000481, 5.536521, 6.112621], [4.978699, 5.52959, 14.271038], [3.576065, 2.666417, 6.08561], [3.554283, 2.659486, 14.244027], [3.532501, 2.652555, 22.402444], [0.0, -0.0, -0.0], [5.737218, 5.752069, 8.158417], [5.715436, 5.745138, 16.316834], [2.857718, 2.872569, 8.158417], [2.835936, 2.865638, 16.316834], [5.748109, 5.755535, 4.079209], [5.726327, 5.748604, 12.237626], [5.704545, 5.741673, 20.396043], [2.868609, 2.876035, 4.079209], [2.846827, 2.869104, 12.237626], [2.825045, 2.862173, 20.396043], [2.929937, 5.540492, 2.066663], [2.908155, 5.533561, 10.22508], [2.886373, 5.52663, 18.383497], [5.715714, 2.666353, 2.049809], [5.693932, 2.659422, 10.208226], [5.67215, 2.652491, 18.366643], [2.807281, 0.211577, 6.091755], [2.785499, 0.204646, 14.250172], [0.021504, 3.085716, 6.108608], [-0.000278, 3.078785, 14.267025], [-0.02206, 3.071854, 22.425442], [1.240325, 1.55775, 24.173505], [1.240325, 1.55775, 32.298253], [1.240325, 1.55775, 40.423001], [4.119824, 1.28363, 24.760163], [4.119824, 1.28363, 32.884911], [4.119824, 1.28363, 41.009659], [4.179725, 1.30269, 0.293329], [1.519374, 4.43725, 24.173505], [1.519374, 4.43725, 32.298253], [1.519374, 4.43725, 40.423001], [4.398874, 4.16313, 24.760163], [4.398874, 4.16313, 32.884911], [4.398874, 4.16313, 41.009659], [4.458775, 4.18219, 0.293329], [0.309922, 0.010074, 26.498021], [0.309922, 0.010074, 34.622769], [0.309922, 0.010074, 42.747517], [2.449778, 2.889574, 26.498021], [2.449778, 2.889574, 34.622769], [2.449778, 2.889574, 42.747517], [1.240325, 1.55775, 28.822537], [1.240325, 1.55775, 36.947285], [1.240325, 1.55775, 45.072033], [4.119824, 1.28363, 28.235879], [4.119824, 1.28363, 36.360627], [4.119824, 1.28363, 44.485375], [1.519374, 4.43725, 28.822537], [1.519374, 4.43725, 36.947285], [1.519374, 4.43725, 45.072033], [4.398874, 4.16313, 28.235879], [4.398874, 4.16313, 36.360627], [4.398874, 4.16313, 44.485375], [5.329278, 5.710806, 22.435647], [5.329278, 5.710806, 30.560395], [5.329278, 5.710806, 38.685143], [5.329278, 5.710806, 46.809891], [3.189422, 2.831306, 30.560395], [3.189422, 2.831306, 38.685143], [3.189421, 2.831306, 46.809891], [5.6991, 5.73994, 24.466834], [5.6991, 5.73994, 32.591582], [5.6991, 5.73994, 40.71633], [2.8196, 2.86044, 24.466834], [2.8196, 2.86044, 32.591582], [2.8196, 2.86044, 40.71633], [2.8795, 2.8795, 0.0], [5.6991, 5.73994, 28.529208], [5.6991, 5.73994, 36.653956], [5.6991, 5.73994, 44.778704], [2.8196, 2.86044, 28.529208], [2.8196, 2.86044, 36.653956], [2.8196, 2.86044, 44.778704], [2.86944, 5.67045, 26.498021], [2.86944, 5.67045, 34.622769], [2.86944, 5.67045, 42.747517], [5.64926, 2.79095, 26.498021], [5.64926, 2.79095, 34.622769], [5.64926, 2.79095, 42.747517], [2.76976, 0.05043, 22.435647], [2.76976, 0.05043, 30.560395], [2.76976, 0.05043, 38.685143], [2.76976, 0.05043, 46.809891], [-0.01006, 2.92993, 30.560395], [-0.01006, 2.92993, 38.685143], [-0.01006, 2.92993, 46.809891]]}, "structure_after_relaxing_A": {"symbols": ["O", "O", "O", "O", "O", "O", "O", "O", "O", "O", "O", "O", "O", "O", "O", "O", "O", "O", "O", "O", "O", "O", "O", "O", "O", "O", "O", "O", "O", "O", "O", "O", "O", "In", "In", "In", "In", "In", "In", "In", "In", "Sc", "Sc", "Sc", "Bi", "Bi", "Bi", "Bi", "Bi", "Bi", "Bi", "Bi", "Bi", "Bi", "Bi", "O", "O", "O", "O", "O", "O", "O", "O", "O", "O", "O", "O", "O", "O", "O", "O", "O", "O", "O", "O", "O", "O", "O", "O", "O", "O", "O", "O", "O", "O", "O", "O", "O", "O", "O", "O", "O", "O", "O", "Sn", "Sn", "Sn", "Sn", "Sn", "Sn", "Sn", "Sn", "Sn", "Sn", "Sn", "Sn", "Sn", "Pb", "Pb", "Pb", "Pb", "Pb", "Pb", "Pb", "Pb", "Pb", "Pb", "Pb", "Pb", "Pb"], "cell": [[5.759, 0.0, 0.0], [0.0, 5.759, 0.0], [-0.0599, -0.01906, 48.841078]], "positions": [[1.042376, 1.822535, 48.66813], [1.00109, 1.806773, 7.675069], [0.943987, 1.824144, 15.851879], [3.897146, 1.073109, 8.662604], [3.81312, 1.039122, 16.766788], [1.831938, 4.665821, 48.697988], [1.81829, 4.672029, 7.654231], [1.775893, 4.670359, 15.814544], [4.714346, 3.938365, 8.641765], [4.614749, 4.000553, 16.907357], [0.664197, 0.222276, 2.084287], [0.714955, 0.208617, 10.204214], [0.674854, 0.257795, 18.327278], [2.258692, 3.078069, 2.077342], [2.139371, 3.078722, 10.231225], [2.14551, 3.069805, 18.382444], [1.079021, 1.806882, 4.543347], [1.045311, 1.802633, 12.709752], [0.974905, 1.815205, 20.696369], [3.949969, 1.139154, 3.614095], [3.864527, 1.090741, 11.783471], [3.86894, 1.088404, 19.891762], [1.875003, 4.671315, 4.496143], [1.829127, 4.647467, 12.69178], [1.579445, 4.472771, 20.861005], [4.661273, 3.938507, 3.642755], [4.648343, 3.935574, 11.765499], [4.652639, 3.871509, 20.176095], [4.99379, 5.534719, 6.13041], [4.978699, 5.52959, 14.271038], [3.585236, 2.656151, 6.103439], [3.554283, 2.659486, 14.244027], [3.345365, 2.819385, 22.456219], [0.018237, -0.056217, 0.019071], [5.737218, 5.752069, 8.158417], [5.694101, 5.745365, 16.307934], [2.857718, 2.872569, 8.158417], [2.837032, 2.879515, 16.31832], [5.730691, 5.74028, 4.10617], [5.726327, 5.748604, 12.237626], [5.691056, 5.770882, 20.381186], [2.911472, 2.866599, 4.093893], [2.846827, 2.869104, 12.237626], [2.773666, 2.825411, 20.430071], [2.872962, 5.502823, 2.060155], [2.908155, 5.533561, 10.22508], [2.885571, 5.544481, 18.324199], [5.703266, 2.594433, 2.050032], [5.693932, 2.659422, 10.208226], [5.73809, 2.631782, 18.459107], [2.802965, 0.209554, 6.0895], [2.785499, 0.204646, 14.250172], [0.02482, 3.075645, 6.095169], [-0.000278, 3.078785, 14.267025], [-0.059373, 3.211827, 22.249298], [1.239469, 1.549858, 24.1005], [1.240325, 1.55775, 32.298253], [1.260455, 1.552332, 40.422551], [4.126139, 1.271029, 24.823947], [4.119824, 1.28363, 32.884911], [4.175728, 1.354103, 41.017406], [4.007052, 1.231312, 0.523722], [1.515728, 4.407141, 24.114504], [1.519374, 4.43725, 32.298253], [1.500298, 4.433862, 40.417219], [4.398289, 4.160525, 24.824128], [4.398874, 4.16313, 32.884911], [4.347401, 4.230328, 41.01483], [4.561109, 4.000363, 0.518604], [0.33097, -0.060258, 26.506979], [0.309922, 0.010074, 34.622769], [0.306662, 0.083821, 42.73929], [2.442871, 2.868052, 26.494618], [2.449778, 2.889574, 34.622769], [2.456058, 2.982167, 42.739518], [1.267255, 1.52401, 28.846783], [1.240325, 1.55775, 36.947285], [1.269314, 1.562854, 45.038554], [4.131257, 1.277602, 28.242008], [4.119824, 1.28363, 36.360627], [4.208267, 1.400934, 44.454129], [1.501122, 4.403886, 28.844192], [1.519374, 4.43725, 36.947285], [1.51277, 4.449816, 45.050504], [4.388894, 4.165646, 28.236884], [4.398874, 4.16313, 36.360627], [4.309958, 4.27101, 44.480758], [5.255005, 5.496544, 22.496464], [5.329803, 5.691501, 30.563682], [5.329278, 5.710806, 38.685143], [5.346482, 5.947611, 46.778034], [3.192565, 2.812287, 30.561442], [3.189422, 2.831306, 38.685143], [3.150027, 2.984825, 46.841665], [5.702012, 5.759501, 24.494225], [5.6991, 5.73994, 32.591582], [5.699163, 5.74634, 40.710038], [2.833409, 2.838399, 24.461217], [2.8196, 2.86044, 32.591582], [2.818128, 2.867636, 40.712167], [2.844531, 2.867364, 0.050532], [5.7094, 5.737947, 28.535179], [5.6991, 5.73994, 36.653956], [5.701532, 5.734863, 44.760511], [2.817868, 2.849956, 28.527466], [2.8196, 2.86044, 36.653956], [2.81989, 2.861809, 44.770088], [2.900646, 5.668049, 26.520366], [2.86944, 5.67045, 34.622769], [2.873455, 5.605154, 42.735041], [5.639816, 2.847989, 26.493839], [5.64926, 2.79095, 34.622769], [5.632887, 2.728131, 42.731147], [2.737956, 0.048776, 22.471418], [2.772952, 0.060617, 30.558457], [2.76976, 0.05043, 38.685143], [2.803353, -0.125126, 46.760151], [-0.005771, 2.941037, 30.558798], [-0.01006, 2.92993, 38.685143], [-0.035447, 2.688542, 46.76212]]}}, "run_times": ["r²SCAN relaxation of a strained layer in the DFT code, 4 runs (20 atoms): 55 to 109 s each on 16 vCPUs (AMD EPYC, Intel Xeon).", "r²SCAN bands and permittivity of a strained layer in the DFT code, 2 runs (20 atoms): 135 to 179 s each on 16 vCPUs (AMD EPYC, Intel Xeon).", "r²SCAN, HSE06, dielectric-dependent hybrid and spin–orbit levels of a strained layer in the DFT code, 2 runs (20 atoms): 162 to 320 s each on 16 vCPUs (AMD EPYC, Intel Xeon).", "r²SCAN relaxation of the superlattice (120 atoms): 588 s on 16 vCPUs (Intel Xeon)."]}